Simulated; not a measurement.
{"formula": "MnSnGeO5", "space_group": "C2/c", "property": "magnetic ordering temperature, exchange couplings and magnons", "method": {"name": "r²SCAN+U (U = 1.7 eV on Mn) fit to collinear orders' energies, with a classical Monte Carlo", "program": "The DFT code and UppASD 6.0.2", "known_error": "On oxides and fluorides with a U it was mostly too low, and came within a quarter of the measured ordering temperature for 7 of 9 in our first test but only 1 of 11 in a second, where it gave 0.1 to 2 times the measured one, and it was far too high for a ferromagnetic iodide."}, "notes": ["The couplings are from the energies of collinear orders, with the relaxed crystal held. 19 runs were made, in cells of up to 32 atoms. The k-meshes have 24 to 48 points.", "The magnons are from linear spin-wave theory without anisotropy.", "The Curie–Weiss temperature is much rougher than an ordering temperature, and can have the wrong sign where couplings compete.", "A coupling's neighbours are the number of such pairs that an atom of its first site has, on average.", "With the same couplings, quantum spins S would have mean-field and Curie–Weiss temperatures (S + 1)/S times as large as these classical ones.", "With a U the couplings and magnons may still be too strong. Classical spins order too low, which can hide that in the temperature.", "The values leave out spin–orbit coupling.", "The remaining notes are on the crystal's structure and ground state.", "In our tests on oxides of divalent Mn or Ni, the gap in r²SCAN with a U was mostly too narrow, by up to 1.8 eV.", "r²SCAN+U can choose the wrong magnetic order, or give one to a crystal that really has none."], "structure": {"cell": {"a": 6.681, "b": 8.808, "c": 7.299, "beta": 113.77}, "sites": [["Mn", "4e", 0, 0.3312, 0.25], ["Sn", "4a", 0, 0, 0], ["Ge", "4e", 0, 0.6767, 0.25], ["O", "4e", 0, 0.0967, 0.25], ["O", "8f", 0.126, 0.2077, 0.6322], ["O", "8f", 0.1737, 0.4527, 0.9232]], "relaxed_in": "r²SCAN+U (U = 1.7 eV on Mn)", "starting_structure": "a calculated one from the Alexandria database"}, "values": {"neel_temperature_K": 9.4, "mean_field_temperature_K": 14, "curie_weiss_temperature_K": -14, "model_keeps_the_order": true, "magnon_bandwidth_meV": 1.4, "fastest_magnon_speed_km_per_s": 0.86, "slowest_magnon_speed_km_per_s": 0.45, "mean_spins_with_what_they_induce_μB": {"Mn": 5.0}, "chief_couplings": [{"pair": "Mn–Mn", "distance_Å": 4.09, "neighbours": 2, "spins": "opposed", "J_meV": -0.94}, {"pair": "Mn–Mn", "distance_Å": 4.71, "neighbours": 2, "spins": "opposed", "J_meV": -0.37}, {"pair": "Mn–Mn", "distance_Å": 5.53, "neighbours": 4, "spins": "parallel", "J_meV": -0.01}, {"pair": "Mn–Mn", "distance_Å": 6.03, "neighbours": 2, "spins": "opposed", "J_meV": -0.07}, {"pair": "Mn–Mn", "distance_Å": 6.87, "neighbours": 2, "spins": "opposed", "J_meV": -0.43}, {"pair": "Mn–Mn", "distance_Å": 7.3, "neighbours": 2, "spins": "parallel", "J_meV": 0.0}, {"pair": "Mn–Mn", "distance_Å": 7.66, "neighbours": 2, "spins": "parallel", "J_meV": -0.01}, {"pair": "Mn–Mn", "distance_Å": 8.01, "neighbours": 4, "spins": "parallel", "J_meV": -0.02}]}, "ground_state": {"method": "r²SCAN+U", "program": "dft", "energy_above_hull_meV_per_atom": 44, "magnetic_order": "antiferromagnetic"}, "notes_on_the_results": {"notes": ["They are fitted to E = −Σ J e·e over pairs of unit vectors, so a positive J favours parallel spins. There are 9 couplings, out to 8.0 Å, which take in those of longer bonds. Of the couplings, 1 is too small to tell from none, and taken as none. The fit has no separate term for one bond within that reach, at 6.88 Å, so its coupling is either missing or taken in by others. The fit misses the energies by 0.00 meV per spin, where those energies span 3.6 meV per spin.", "All of one atom's couplings add up to: Mn +3.49 meV. In such a sum each counts as positive where it favours this order. In the model, parallel spins lie 3.6 meV per spin above this order, with the structure held.", "In the model this order is stable against every small turn, so no spiral, canting or other order lies lower."]}, "run_times": {"this_property": ["r²SCAN+U single point, 2 runs (16 atoms, 48 k-points, spin-polarised): 15 to 22 s each on 4 vCPUs (AMD EPYC).", "r²SCAN+U single point, 17 runs (32 atoms, 24 k-points, spin-polarised): 9 to 19 s each on 16 vCPUs (AMD EPYC), summing to 3.4 min.", "UppASD, classical Heisenberg Monte Carlo temperature scan with the model's ground state and spin waves (2 spins and 20 couplings per cell, supercells of some thousands of spins): 19 s on 16 vCPUs (AMD EPYC).", "Together these used 62 vCPU-minutes."]}}